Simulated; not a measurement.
{"formula": "LaScO3", "space_group": "R-3c", "property": "Seebeck coefficient against doping and temperature", "of": {"carriers": "electrons"}, "method": {"name": "Boltzmann equation at a constant relaxation time, on HSE06's bands with spin–orbit coupling", "program": "The DFT code and BoltzTraP2 26.3.1", "known_error": "In our only tests with gaps over 1 eV in r²SCAN, on three oxides and TiCoSb, whose gaps reach 2.2 eV, it fell short of all 14 measured coefficients, typically by a third. Our tests had bands that were fitted to HSE06's levels at fewer k-points."}, "notes": ["Each mass is that of one parabolic band with as many electrons and the same conductivity or Seebeck coefficient.", "The values without an axis are for grains of all orientations side by side.", "While one sign of carrier conducts, the coefficient depends on how the relaxation time changes with energy, and not on its length. The second set of values has scattering in proportion to the density of states, which in doped crystals missed measurements by more, nearly always falling short, and sometimes had the wrong sign.", "Doping only moves the Fermi level in the static crystal's bands, which is crude at 10²¹ per cm³. Phonon drag and polarons are left out, and whether the crystal can be so doped or so heated isn't calculated.", "The remaining notes are on the crystal's structure and ground state.", "The gap in r²SCAN is typically 20 to 30% too narrow, by our tests."], "values": {"net_doping_per_cm3": [1e+18, 1e+19, 1e+20, 1e+21], "seebeck_coefficient_microvolt_per_K": {"300 K": [-500, -306, -137, -72], "600 K": [-630, -434, -250, -131], "900 K": [-725, -528, -337, -181]}, "seebeck_coefficient_with_scattering_by_density_of_states_microvolt_per_K": {"300 K": [-437, -243, -77, -10], "600 K": [-535, -338, -152, -32], "900 K": [-606, -408, -216, -65]}, "seebeck_coefficient_by_axis_microvolt_per_K": {"a": {"300 K": [-501, -306, -137, -69], "600 K": [-629, -432, -249, -133], "900 K": [-729, -531, -341, -190]}, "c": {"300 K": [-500, -305, -137, -75], "600 K": [-632, -435, -252, -129], "900 K": [-721, -524, -332, -172]}}, "conductivity_over_relaxation_time_1e18_per_ohm_m_s": {"300 K": [0.025, 0.24, 2.2, 16], "600 K": [0.02, 0.2, 1.9, 16], "900 K": [0.017, 0.17, 1.6, 14]}, "conductivity_over_relaxation_time_by_axis_1e18_per_ohm_m_s": {"a": {"300 K": [0.02, 0.2, 1.8, 13], "600 K": [0.016, 0.16, 1.5, 12], "900 K": [0.013, 0.13, 1.3, 11]}, "c": {"300 K": [0.035, 0.34, 3.1, 24], "600 K": [0.028, 0.28, 2.7, 23], "900 K": [0.024, 0.24, 2.3, 20]}}, "fermi_level_above_the_conduction_band_bottom_eV": {"300 K": [-0.08, -0.02, 0.06, 0.22], "600 K": [-0.24, -0.12, 0.01, 0.2], "900 K": [-0.43, -0.25, -0.06, 0.15]}, "conductivity_mass_in_electron_masses": {"300 K": [1.1, 1.1, 1.3, 1.7], "600 K": [1.4, 1.4, 1.5, 1.8], "900 K": [1.7, 1.7, 1.7, 2.0]}, "seebeck_mass_in_electron_masses": {"300 K": [1.1, 1.1, 1.2, 2.5], "600 K": [1.4, 1.5, 1.6, 2.5], "900 K": [2.0, 2.0, 2.1, 2.7]}, "highest_power_factor_over_relaxation_time_1e10_W_per_m_K2_s": {"300 K": 8.5, "600 K": 27, "900 K": 47}, "doping_at_that_power_factor_per_cm3": {"300 K": 1e+21, "600 K": 1e+21, "900 K": 1e+21}, "seebeck_coefficient_at_that_power_factor_microvolt_per_K": {"300 K": -72, "600 K": -131, "900 K": -181}, "with_a_coefficient_of_at_least_100_microvolt_per_K": {"highest_power_factor_over_relaxation_time_1e10_W_per_m_K2_s": {"300 K": 4.3}, "doping_at_that_power_factor_per_cm3": {"300 K": 2e+20}, "seebeck_coefficient_at_that_power_factor_microvolt_per_K": {"300 K": -100}}, "gap_of_these_bands_eV": 5.8}, "structure": {"cell": {"a": 5.765, "c": 13.853}, "sites": [["La", "6a", 0, 0, 0.25], ["Sc", "6b", 0, 0, 0], ["O", "18e", 0.41, 0, 0.25]], "relaxed_in": "r²SCAN", "starting_structure": "a calculated one from the Open Quantum Materials Database"}, "ground_state": {"method": "r²SCAN", "program": "dft", "energy_above_hull_meV_per_atom": 22, "magnetic_order": "none"}, "notes_on_the_results": {"notes": ["HSE06's levels were calculated at every k-point. A rough fit to them, from r²SCAN's bands, served only to choose the first of those k-points.", "The bands have a gap of 5.80 eV, against a gap of 4.62 eV in r²SCAN with spin–orbit coupling. HSE06 places f bands only roughly, so these results would be unreliable if the narrow f bands of La lay near a band edge, which this calculation doesn't tell.", "Within 0.3 eV of their bottom, the conduction bands have minima at Γ (one valley), at Γ (one valley, 0.19 eV higher) and at Γ (one valley, 0.20 eV higher).", "The sums count the calculated bands' states within 1.2 eV of the band edges, with BoltzTraP2's limit on the Fermi function's argument (fd._FD_XMAX) set to 60. For the second set, our script finds the mean squared velocity at each energy in bins of 0.005 meV, on up to eight randomly shifted k-meshes.", "BoltzTraP2 interpolated the bands from 99 k-points that symmetry leaves distinct, and misses further points near the edges by about 2 meV. As a check, the sums were repeated with those further points in the interpolation, with other random shifts. That changes the given tables of Seebeck coefficients and conductivities by 1% or less, with a coefficient's size taken as at least 86 μV/K and at most 500.", "The highest power factor is sought among the dopings of 10¹⁷ to 10²¹ per cm³ that give the coefficient the carriers' own sign, and leave the Fermi level within 0.5 eV of the gap. At 300, 600 and 900 K it is still rising at one of those limits. At 300 K its coefficient is under 100 μV/K in size, so the carriers' own conduction of heat would leave a poor thermoelectric.", "The remaining notes are on the crystal's structure and ground state.", "The crystal lies 22 meV per atom above another structure of this formula, a measured one (COD 1532823) in space group Pnma."]}, "run_times": {"this_property": ["r²SCAN+SOC single point with band energies, 3 runs (10 atoms, 4×4×4 k-mesh): from 8 s (bands at 44 k-points) to 12 s (bands at 65 k-points) on 16 vCPUs (AMD EPYC), summing to 29 s.", "r²SCAN+SOC single point with band energies, 3 runs (10 atoms, 4×4×4 k-mesh): from 13 s (bands at 3 k-points) to 15 s (bands at 13 k-points) on 4 vCPUs (AMD EPYC), summing to 43 s.", "Gaussian-process model of a hybrid's correction to the bands, 4 runs: 1 to 3 s each on 4 vCPUs (Intel Xeon), summing to 8 s.", "HSE06+SOC single point with band energies, 3 runs (10 atoms, 3×3×3 k-mesh, light settings): from 59 s (bands at 20 k-points) to 85 s (bands at 28 k-points) on 16 vCPUs (AMD EPYC), summing to 3.6 min.", "HSE06+SOC single point with band energies (10 atoms, 3×3×3 k-mesh, bands at 131 k-points, light settings): 5.1 min on 16 vCPUs (Intel Xeon).", "BoltzTraP2, band interpolation and Boltzmann transport, 2 runs (10 atoms, 14 bands): 43 s (127 irreducible k-points) and 47 s (99 irreducible k-points) on 4 vCPUs (AMD EPYC).", "BoltzTraP2, band interpolation and search for valleys (10 atoms, 14 bands, 99 irreducible k-points): 8 s on 4 vCPUs (AMD EPYC).", "Together these used 2.6 vCPU-hours."]}}